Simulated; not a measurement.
{"formula": "Pt2Al3", "space_group": "P-3m1", "property": "a structure, formation energy and energy above competing phases from up to four learned potentials", "method": {"name": "a look by learned potentials, starting from the crystal as relaxed in r²SCAN", "program": "UPET 0.3.1; MACE 0.3.16; ASE 3.30", "run_in": "the learned potential PET-MAD", "as_run": ["Learned potentials relaxed the crystal again, with its symmetry kept, so the structure and all values here come from their relaxations and not from DFT's. They give no moments and no gap. This is PET-MAD's structure."], "in_general": "Up to four learned potentials, and not DFT, relax the crystal, its elements and its likeliest competing phases: PET-MAD 1.6 and PET-OMATPES, which learned r²SCAN, and PET-OMat and MACE-MPA-0, which learned PBE. The first that suits it gives the values. None has dispersion or tells magnetic orders apart. For nine in ten dense, nonmagnetic crystals, volume was within 1% of r²SCAN's, and energy above competing phases within 25 meV per atom. ASE relaxes each structure, and our own scripts compare their energies. A gas is taken as a solid, with a fixed correction to r²SCAN's gas in the potentials that learned that functional."}, "notes": ["potential | learned from | space group | volume (Å³ per atom) | formation energy (eV per atom) | height above the lowest mixture (meV per atom)", "Fixed settings of the potentials' relaxations of a crystal and its competing phases, unless a run says otherwise: BFGS moves the atoms and the cell together, in steps of up to 0.15 Å, until the forces are under 0.003 eV/Å or ten energies in a row lie within 0.04 meV per atom. It stops after 300 steps, or fewer in a cell of over 20 atoms, and has then settled only if its energy moved by under 2 meV per atom in the last fifth of those steps."], "structure": {"cell": {"a": 4.211, "c": 5.189}, "sites": [["Pt", "2d", "1/3", "2/3", 0.1662], ["Al", "1a", 0, 0, 0], ["Al", "2d", "1/3", "2/3", 0.647]], "relaxed_in": "r²SCAN", "starting_structure": "a calculated one from the Materials Project"}, "values": {"volume_in_a_learned_potential_at_its_own_relaxed_structure_in_Å³_per_atom": 16.01, "formation_energy_in_a_learned_potential_at_its_own_relaxed_structures_in_eV_per_atom": -1.074, "energy_above_competing_phases_in_a_learned_potential_at_its_own_relaxed_structures_in_meV_per_atom": -54}, "notes_on_the_results": {"notes": ["Learned potentials relaxed the crystal again, with its symmetry kept, so the structure and all values here come from their relaxations and not from DFT's. They give no moments and no gap. This is PET-MAD's structure.", "Relaxed Pt₂Al₃: space group P-3m1, 5 atoms in the primitive cell, 16.01 Å³ per atom, 9.77 g/cm³", "{\"group\": \"P-3m1\", \"cell\": {\"a\": 4.224, \"c\": 5.181}, \"sites\": [[\"Pt\", \"2d\", \"1/3\", \"2/3\", 0.1659], [\"Al\", \"1a\", 0, 0, 0], [\"Al\", \"2d\", \"1/3\", \"2/3\", 0.6465]]}", "Neighbours: Pt has 8 Al at 2.49 to 2.69 Å and 3 Pt at 2.98 Å. Al1 has 6 Pt at 2.59 Å and 6 Al at 3.05 Å. Al2 has 5 Pt (1 at 2.49, 3 at 2.63 and 1 at 2.69 Å) and 6 Al (3 at 2.87 and 3 at 3.05 Å).", "PET-MAD | r²SCAN | P-3m1 | 16.01 | −1.074 | −54", "PET-OMATPES | r²SCAN | P-3m1 | 15.92 | −1.087 | −51", "PET-OMat | PBE | P-3m1 | 16.28 | −0.996 | −38", "MACE-MPA-0 | PBE | P-3m1 | 16.16 | −0.989 | −26", "Each potential's energies are on its own scale. It relaxed the elements too, and the listed phases that were likeliest to compete: 3 compounds of other formulas. In PET-MAD the energy above these competing phases is −54 meV per atom, which is the height above the mixture.", "In each potential, the lowest mixture is 60% PtAl₂ (from the Materials Project, space group Fm-3m) and 40% PtAl (from the Materials Project, space group P2_13), by atoms.", "Relaxing the crystal took 9 steps in PET-MAD, 6 steps in PET-OMATPES (from PET-MAD's result), 8 steps in PET-OMat and 9 steps in MACE-MPA-0."]}, "run_times": {"this_calculation": ["The learned potentials MACE-MPA-0, PET-MAD, PET-OMat and PET-OMATPES, relaxation in each, 8 runs: from 16 s (1 atom) to 28 s (26 atoms) on 4 vCPUs, summing to 2.7 min."]}}